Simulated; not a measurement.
{"formula": "Na2NbI6", "space_group": "R-3", "property": "effective masses", "method": {"name": "r²SCAN+rVV10 without spin–orbit coupling or phonons, as the bare bands' conductivity masses, averaged over each edge's carriers at 300 K", "program": "The DFT code and BoltzTraP2 26.3.1", "known_error": "We have no test on magnets, whose masses depend strongly on the functional."}, "notes": ["A carrier's mass is the harmonic mean over directions.", "The distance to the next band is the least at one k-point, among the states within 0.1 eV of the edge.", "The masses are averaged over magnetic domains.", "A density-of-states mass is that of one band with both spins which would hold as many carriers.", "Spin–orbit coupling on its heavy atoms can change the masses markedly.", "The moments are held in their order, which a real crystal may have lost at 300 K. Another order, even of nearly the same energy, can halve or double a heavy mass.", "Coordinates of k are in the reciprocal axes of the conventional cell.", "The remaining notes are on the crystal's structure and ground state.", "Without a U, the gap in r²SCAN+rVV10 of a compound with moments on an open d shell can be several times too narrow.", "r²SCAN+rVV10 can choose the wrong magnetic order, or give one to a crystal that really has none."], "caution": "Some of these results are doubtful; see the notes after them.", "structure": {"cell": {"a": 7.563, "c": 19.899}, "sites": [["Na", "6c", 0, 0, 0.3251], ["Nb", "3a", 0, 0, 0], ["I", "18f", 0.0167, 0.3085, 0.0842]], "relaxed_in": "r²SCAN+rVV10", "starting_structure": "a calculated one, made by putting other elements into a structure from the Materials Project or the Crystallography Open Database and relaxing it with the learned potential PET-OMat"}, "values": {"electron_mass_mₑ": 1.8, "electron_masses_by_direction_mₑ": {"in the ab plane": 1.6, "along c": 2.2}, "electron_density_of_states_mass_mₑ": 1.1, "effective_density_of_conduction_states_at_300_K_per_cm3": 3e+19, "conduction_bottom_at": "Γ", "distance_to_the_next_conduction_band_of_its_spin_eV": 0.08, "distance_to_the_conduction_bottom_of_the_other_spin_eV": 0.54, "hole_mass_mₑ": 2.0, "hole_masses_by_direction_mₑ": {"in the ab plane": 2.0, "along c": 2.0}, "hole_density_of_states_mass_mₑ": 1.9, "effective_density_of_valence_states_at_300_K_per_cm3": 6.8e+19, "valence_top_at": "near k = (0.41, 0.02, 1.16)", "distance_to_the_next_valence_band_of_its_spin_eV": 0.96, "distance_to_the_valence_top_of_the_other_spin_eV": 0.86}, "ground_state": {"method": "r²SCAN+rVV10", "program": "dft", "energy_above_hull_meV_per_atom": 35, "magnetic_order": "ferromagnetic", "kind_of_order_is_decided_in_this_method": false}, "notes_on_the_results": {"notes": ["The gap of these bands, 0.16 eV, is well under HSE06's, 1.09, so their edges may be other states than the real ones, or have other shapes.", "The remaining notes are on the crystal's structure and ground state.", "The magnetic order is undecided, since the lowest states are too close to rank with confidence.", "A distortion to a lower symmetry strains the crystal by up to 0.5% and shifts atoms by up to 0.02 Å, which is averaged out in the structure that is given."]}, "run_times": {"this_property": ["r²SCAN+rVV10 single point with band energies, 6 runs (9 atoms, 5×5×5 k-mesh, spin-polarised): from 27 s (bands at 1 k-point) to 2.1 min (bands at 320 k-points) on 16 vCPUs, summing to 7.1 min.", "BoltzTraP2, band interpolation and Boltzmann transport (9 atoms, 3 bands, 622 irreducible k-points): 9 s on 4 vCPUs (Intel Xeon).", "Together these used 1.9 vCPU-hours."]}}